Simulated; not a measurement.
{"material": "amorphous SiO₂/largely crystalline HfO₂ with an oxide layer of 50% Ac and 50% Ge", "family": "dipole layers between amorphous silica and largely crystalline hafnia", "design": {"dopant": "Ge", "codopant": "Ac", "share": 50}, "added_cations_1e14_per_cm2": {"Ac": 3.63, "Ge": 3.63}, "method": "Learned potentials made this structure. NEP89 quenched the two films, and PET-MAD relaxed them, and then, with every mass set to 25 u, melted the middle of the stack at 5000 K, held it at 3200 K for 4.5 ps, cooled it to 1400 K in 9 ps and then to 100 K, and relaxed it. r²SCAN at 500 eV (PAW, Γ point, dipole correction) then relaxed it for up to 12 steps, towards 0.12 eV/Å. Atoms tagged 0 stayed where the potentials put them, and those tagged 2 moved as one body. The undoped stacks' and crystalline oxides' values were calculated beforehand in the DFT code, with the same PAW files. A threshold shift is the vacuum step of a blank, which is the same stack with a layer of HfO₂, less this stack's.", "check_against_measurements": "This method missed its check: for six elements, differences between mean shifts were 0.32 V off, where 0.25 was allowed and predicting no change gives 0.44. That supports a large change's direction, and not its size. The other quantities are unchecked. No measured shift was compared for Ac. No measured shift was compared for Ge.", "limits": "There is no silicon channel, gate metal or fixed charge, and the layer was put at the interface by hand. The potentials have no explicit long-range electrostatics. PET-MAD's energies favour large dipoles more than r²SCAN's do, so it probably exaggerates differences between layers. The slab's free faces can set its gap. The melt's height is fixed by an assumed volume for each oxide, which the added thickness mostly repeats.", "note": "This is one small glass. Its step scatters from glass to glass by 0.6 to 1.2 V, depending on the layer, so only the mean of many is a prediction. A state's shares are as the DFT code divides it among the atoms, and another division would give other shares.", "zero_of_the_shifts": "The blank only adds HfO₂ to HfO₂, which should shift nothing, yet its vacuum step lies 0.26 ± 0.05 V from that of the stack with no layer, for an unknown cause. So the zero of these shifts is unsure by about that much, and those from the blank were mostly more negative than the measured ones.", "threshold_shift_of_all_cells_V": {"mean": -0.442, "standard_error": 0.082, "cells": 124, "mean_from_the_stack_with_no_layer": -0.177}, "r2SCAN": {"vacuum_step_hafnia_less_silica_eV": -0.487, "slab_gap_eV": 4.058, "highest_filled_state_shares": {"O": 0.95, "Si": 0.01, "Hf": 0.01, "Ge": 0.01, "Ac": 0.01}, "lowest_empty_state_shares": {"O": 0.65, "Si": 0.11, "Hf": 0.01, "Ge": 0.18, "Ac": 0.06}, "threshold_shift_V": -0.879, "largest_force_left_eV_per_angstrom": 0.104, "dopants": {"Ac": {"effective_coordination_number": 5.25, "oxygen_bond_angstrom": 2.497, "share_of_its_oxygens_on_Si": 0.21, "share_of_its_oxygens_on_Hf": 0.58}, "Ge": {"effective_coordination_number": 3.9, "oxygen_bond_angstrom": 1.763, "share_of_its_oxygens_on_Si": 0.27, "share_of_its_oxygens_on_Hf": 0.4}}, "Si_O_Si_bridges": 44, "oxygens_on_one_Si": 8, "O_O_bonds": 0}, "structure_from_the_learned_potentials": {"cell_angstrom": [10.5, 10.5, 30.0], "elements": "O O O O O Si Si O Si Si Si Si O O O O O O Si O O O Si O Si Si O Si Si O O O O O O Si O O O O Si O O O O Si Si Si O O O Si Si Si O O O O O O O Si O O O Si O O Si Si O O Hf O O O Hf Hf O O O O Hf O O Hf O O Hf O Hf O O O Hf O O O O O Hf Hf O O O O O O O Hf O O O O O O O Hf Hf Hf Hf O O O O O Hf O O Hf Hf O O Hf Hf O O Hf Hf O Hf Hf O O O O Ge O O O O Ge O O Ac O Ac O Ge O Ge Ac O O Ac O", "tags": "0001110111010010110000111011001110100011000101001010110000100111100011111221121121211121112222111222211222222112111211222111222222121121121112211111111111111111111111", "positions_angstrom": [[0.65, 7.372, 8.884], [7.923, 1.244, 9.112], [8.606, 9.774, 6.099], [1.457, 4.504, 10.702], [3.248, 9.433, 10.506], [7.201, 7.259, 10.221], [7.054, 9.508, 6.542], [7.288, 6.292, 11.558], [8.243, 2.846, 9.481], [6.959, 3.258, 12.207], [3.577, 5.791, 7.474], [4.129, 8.084, 10.98], [9.646, 9.429, 8.407], [1.666, 3.479, 5.547], [8.697, 8.035, 10.339], [0.365, 2.667, 7.645], [9.672, 3.126, 10.223], [5.613, 7.825, 10.226], [6.63, 6.561, 7.277], [2.725, 1.775, 7.169], [2.504, 6.864, 6.875], [7.392, 6.573, 8.722], [1.608, 1.934, 12.967], [1.784, 0.793, 11.798], [5.583, 0.897, 11.741], [6.426, 0.661, 8.85], [5.056, 10.491, 12.955], [6.676, 8.971, 16.035], [10.016, 9.482, 6.839], [9.395, 3.806, 5.775], [7.156, 3.45, 10.582], [9.952, 5.388, 11.771], [4.539, 8.069, 12.539], [0.58, 0.2, 6.656], [7.14, 9.004, 12.65], [1.262, 1.297, 7.659], [8.175, 3.65, 8.088], [7.003, 2.709, 5.848], [5.816, 0.25, 10.283], [3.941, 4.572, 11.177], [0.353, 3.848, 6.499], [1.536, 0.612, 9.087], [5.041, 6.431, 7.566], [6.975, 1.614, 12.308], [3.737, 4.37, 6.728], [4.146, 3.349, 12.172], [5.783, 1.675, 6.158], [3.136, 2.977, 6.163], [4.448, 1.989, 11.368], [4.432, 2.27, 5.43], [0.369, 2.909, 12.504], [7.929, 3.869, 6.501], [2.77, 5.404, 10.47], [1.83, 10.288, 10.492], [6.676, 9.743, 8.115], [6.801, 7.912, 6.372], [5.627, 1.62, 7.792], [6.175, 0.134, 5.716], [5.548, 3.714, 12.892], [0.434, 5.36, 7.115], [0.163, 8.031, 6.422], [10.106, 8.454, 9.598], [0.515, 9.289, 10.692], [8.021, 4.086, 13.101], [2.978, 6.937, 10.917], [0.928, 6.899, 7.328], [2.892, 5.455, 8.906], [7.207, 5.324, 6.39], [5.664, 8.979, 13.262], [0.072, 3.963, 11.291], [5.995, 10.361, 16.613], [5.042, 8.997, 18.973], [10.236, 2.449, 19.21], [1.492, 0.131, 22.557], [10.237, 8.236, 24.567], [6.716, 6.506, 20.884], [6.703, 7.816, 19.252], [3.24, 1.548, 23.04], [8.883, 6.598, 14.185], [10.223, 1.942, 17.099], [6.741, 0.178, 24.512], [1.444, 1.156, 18.976], [10.238, 6.796, 23.043], [3.277, 1.48, 17.026], [3.189, 3.991, 20.56], [8.522, 5.079, 20.463], [4.988, 7.911, 22.753], [8.147, 9.252, 15.496], [1.398, 10.302, 20.465], [4.982, 3.598, 18.844], [4.989, 9.384, 24.142], [8.5, 5.383, 22.557], [3.239, 0.179, 24.513], [8.486, 7.909, 22.755], [3.24, 2.472, 19.133], [3.307, 1.291, 20.836], [8.587, 3.784, 18.816], [6.735, 8.237, 24.57], [4.988, 2.662, 22.75], [6.74, 5.427, 24.512], [4.989, 4.134, 24.14], [1.535, 5.164, 20.365], [3.301, 9.272, 17.199], [10.242, 5.428, 24.517], [3.239, 5.429, 24.515], [3.24, 8.239, 24.568], [8.5, 0.131, 22.557], [1.491, 5.381, 22.558], [10.241, 0.177, 24.515], [10.168, 7.718, 19.122], [10.344, 3.982, 20.589], [8.489, 2.66, 22.755], [3.149, 9.232, 20.561], [10.247, 1.245, 20.905], [1.102, 5.815, 14.972], [1.488, 7.909, 22.756], [7.185, 2.785, 16.95], [3.238, 7.83, 19.112], [3.237, 6.799, 23.042], [6.736, 6.798, 23.043], [1.489, 9.384, 24.142], [10.225, 6.514, 20.806], [6.771, 3.993, 20.557], [10.217, 9.177, 20.689], [4.994, 0.135, 22.557], [10.241, 2.987, 24.564], [8.489, 9.383, 24.142], [6.737, 2.988, 24.566], [1.492, 2.66, 22.753], [1.491, 4.133, 24.142], [8.484, 10.329, 20.458], [3.241, 2.987, 24.566], [5.005, 1.061, 18.817], [4.971, 5.104, 20.387], [6.738, 1.55, 23.041], [8.368, 6.386, 18.916], [9.427, 4.01, 15.791], [8.492, 4.133, 24.142], [5.021, 10.36, 20.521], [8.482, 8.917, 18.915], [6.821, 2.556, 19.074], [10.24, 1.546, 23.04], [4.99, 5.384, 22.556], [1.236, 8.995, 18.715], [1.556, 6.506, 18.857], [5.669, 8.533, 14.812], [10.464, 7.09, 15.178], [6.754, 9.234, 20.769], [1.311, 1.406, 14.451], [1.556, 3.675, 18.541], [3.229, 6.55, 20.857], [8.524, 5.732, 12.683], [8.496, 1.245, 19.027], [4.919, 6.482, 18.909], [1.191, 10.362, 16.572], [2.881, 2.999, 13.135], [7.868, 5.564, 16.702], [8.748, 1.4, 14.791], [8.715, 2.394, 16.169], [0.374, 8.724, 14.733], [4.441, 0.113, 17.351], [9.047, 10.035, 13.511], [6.682, 7.728, 17.097], [9.881, 7.026, 16.852], [1.284, 3.742, 15.948], [6.649, 1.288, 20.832]]}, "structure_after_r2SCAN": {"cell_angstrom": [10.5, 10.5, 30.0], "elements": "O O O O O Si Si O Si Si Si Si O O O O O O Si O O O Si O Si Si O Si Si O O O O O O Si O O O O Si O O O O Si Si Si O O O Si Si Si O O O O O O O Si O O O Si O O Si Si O O Hf O O O Hf Hf O O O O Hf O O Hf O O Hf O Hf O O O Hf O O O O O Hf Hf O O O O O O O Hf O O O O O O O Hf Hf Hf Hf O O O O O Hf O O Hf Hf O O Hf Hf O O Hf Hf O Hf Hf O O O O Ge O O O O Ge O O Ac O Ac O Ge O Ge Ac O O Ac O", "tags": "0001110111010010110000111011001110100011000101001010110000100111100011111221121121211121112222111222211222222112111211222111222222121121121112211111111111111111111111", "positions_angstrom": [[0.65, 7.372, 8.884], [7.923, 1.244, 9.112], [8.606, 9.774, 6.099], [1.46, 4.44, 10.626], [3.214, 9.403, 10.387], [7.152, 7.272, 10.217], [7.054, 9.508, 6.542], [7.233, 6.254, 11.498], [8.228, 2.84, 9.474], [6.942, 3.218, 12.17], [3.577, 5.791, 7.474], [4.056, 8.054, 10.893], [9.646, 9.429, 8.407], [1.666, 3.479, 5.547], [8.68, 8.028, 10.333], [0.365, 2.667, 7.645], [9.667, 3.061, 10.187], [5.543, 7.781, 10.154], [6.63, 6.561, 7.277], [2.725, 1.775, 7.169], [2.504, 6.864, 6.875], [7.392, 6.573, 8.722], [1.603, 1.915, 12.879], [1.814, 0.778, 11.728], [5.531, 0.892, 11.692], [6.426, 0.661, 8.85], [4.955, 10.5, 12.891], [6.641, 8.928, 15.826], [10.016, 9.482, 6.839], [9.395, 3.806, 5.775], [7.13, 3.446, 10.544], [9.912, 5.367, 11.607], [4.418, 8.072, 12.448], [0.58, 0.2, 6.656], [6.992, 8.995, 12.38], [1.262, 1.297, 7.659], [8.175, 3.65, 8.088], [7.003, 2.709, 5.848], [5.764, 0.235, 10.24], [3.932, 4.628, 11.209], [0.353, 3.848, 6.499], [1.536, 0.612, 9.087], [5.041, 6.431, 7.566], [6.933, 1.58, 12.233], [3.737, 4.37, 6.728], [4.146, 3.357, 12.141], [5.783, 1.675, 6.158], [3.136, 2.977, 6.163], [4.451, 2.032, 11.278], [4.432, 2.27, 5.43], [0.382, 2.912, 12.436], [7.929, 3.869, 6.501], [2.739, 5.392, 10.464], [1.819, 10.26, 10.455], [6.676, 9.743, 8.115], [6.801, 7.912, 6.372], [5.627, 1.62, 7.792], [6.175, 0.134, 5.716], [5.544, 3.686, 12.885], [0.434, 5.36, 7.115], [0.163, 8.031, 6.422], [10.088, 8.437, 9.593], [0.496, 9.28, 10.677], [8.028, 4.051, 13.014], [2.871, 6.939, 10.871], [0.928, 6.899, 7.328], [2.892, 5.455, 8.906], [7.207, 5.324, 6.39], [5.577, 8.972, 13.117], [0.066, 3.935, 11.22], [5.949, 10.326, 16.364], [4.969, 8.837, 18.736], [10.163, 2.34, 18.922], [1.404, 0.006, 22.248], [10.149, 8.111, 24.258], [6.623, 6.377, 20.595], [6.639, 7.701, 18.987], [3.152, 1.422, 22.731], [8.855, 6.597, 14.019], [10.159, 1.876, 16.828], [6.653, 0.053, 24.202], [1.378, 1.031, 18.68], [10.15, 6.671, 22.734], [3.224, 1.474, 16.713], [3.123, 3.875, 20.276], [8.454, 4.952, 20.164], [4.9, 7.786, 22.444], [8.087, 9.24, 15.259], [1.315, 10.168, 20.164], [4.905, 3.471, 18.538], [4.901, 9.259, 23.832], [8.412, 5.257, 22.248], [3.151, 0.053, 24.204], [8.398, 7.783, 22.446], [3.166, 2.359, 18.872], [3.23, 1.17, 20.549], [8.523, 3.655, 18.541], [6.647, 8.111, 24.26], [4.9, 2.537, 22.44], [6.652, 5.302, 24.203], [4.901, 4.008, 23.831], [1.46, 5.041, 20.057], [3.267, 9.236, 16.933], [10.154, 5.302, 24.208], [3.151, 5.304, 24.206], [3.152, 8.113, 24.258], [8.412, 0.006, 22.248], [1.403, 5.256, 22.248], [10.153, 0.051, 24.206], [10.091, 7.59, 18.804], [10.27, 3.858, 20.317], [8.401, 2.534, 22.446], [3.066, 9.114, 20.275], [10.163, 1.118, 20.601], [1.119, 5.814, 14.765], [1.4, 7.784, 22.447], [7.15, 2.716, 16.634], [3.168, 7.721, 18.815], [3.149, 6.673, 22.733], [6.648, 6.673, 22.734], [1.401, 9.258, 23.833], [10.15, 6.387, 20.491], [6.696, 3.872, 20.242], [10.139, 9.051, 20.393], [4.906, 0.01, 22.247], [10.153, 2.861, 24.255], [8.401, 9.257, 23.833], [6.649, 2.863, 24.257], [1.404, 2.534, 22.444], [1.403, 4.007, 23.833], [8.41, 10.21, 20.15], [3.153, 2.862, 24.257], [4.896, 0.932, 18.532], [4.899, 4.983, 20.072], [6.65, 1.424, 22.732], [8.276, 6.26, 18.632], [9.425, 3.981, 15.555], [8.404, 4.008, 23.832], [4.945, 10.226, 20.223], [8.407, 8.8, 18.634], [6.761, 2.442, 18.762], [10.152, 1.421, 22.731], [4.902, 5.258, 22.246], [1.182, 8.86, 18.435], [1.501, 6.373, 18.548], [5.614, 8.462, 14.631], [10.45, 7.044, 14.99], [6.69, 9.12, 20.494], [1.283, 1.362, 14.328], [1.475, 3.565, 18.31], [3.152, 6.433, 20.554], [8.51, 5.691, 12.567], [8.42, 1.119, 18.716], [4.84, 6.336, 18.592], [1.113, 10.291, 16.33], [2.88, 2.969, 13.077], [7.76, 5.446, 16.423], [8.719, 1.41, 14.446], [8.7, 2.356, 15.855], [0.33, 8.668, 14.506], [4.361, 0.103, 17.01], [9.0, 9.959, 13.266], [6.633, 7.67, 16.856], [9.831, 6.986, 16.644], [1.316, 3.693, 15.748], [6.566, 1.172, 20.518]]}, "run_times": ["melt and quench of 2 cells with the learned potential PET-MAD, 64 runs (166 atoms): 2,563 to 6,130 s each on 4 vCPUs (AMD EPYC, Intel Xeon).", "r²SCAN relaxation, 128 runs (166 atoms): 280 to 3,673 s each on 16 vCPUs (AMD EPYC, Intel Xeon).", "HSE06 single point, 4 runs (166 atoms): 729 to 1,142 s each on 16 vCPUs (AMD EPYC)."]}